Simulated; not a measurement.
{"material": "amorphous Si₅₉B₄₁ oxynitride with 25% N", "family": "silicate glasses and oxynitrides", "design": {"base": "Si", "second": "B", "second_percent": 41, "third": null, "third_percent": 0, "fourth": null, "fourth_percent": 0, "nitrogen": 25}, "nominal_atomic_percent": {"B": 15.8, "N": 15.37, "O": 46.1, "Si": 22.73}, "method": "The learned potential PET-MAD-S 1.6 cooled 6 melts of about 100 atoms (starting temperature 4100 to 4400 K) at 110 to 120 K/ps, with its pressure corrected to DFT's, to 45% of their starting temperature, and then to 300 K in a few ps. r²SCAN+rVV10 then relaxed each glass's atoms and volume at 0 K. Springs kept the hot anions from pairing. So fast a quench leaves more disorder than a real glass has, and the composition may really crystallise or unmix. VASP then calculated the cells in r²SCAN+rVV10 at one k-point, without spin. A cell counts as relaxed if no force is over 0.15 eV/Å. A learned potential proposes how the ions follow a strain or a field, and directions in which it slides are pinned. That can leave one cell's modulus a fifth too high. The moduli are Voigt's averages, an upper bound. Neighbours are counted within 1.32 times the cation's usual distance to its three nearest anions, and their means are over the cations. The mean bond length averages each kind of bond's median. The formation energy is from the elements' crystals and molecules, whose runs had their own cutoff and k-meshes, with no correction. The electrons' responses are plain r²SCAN's. The spectrum is of independent electrons on a finer mesh, with the empty bands raised by HSE06's shift. Tauc's line is fitted where α is 30,000 to 200,000 per cm, and no gap is given where it ends well below the cells' lowest transitions. The index is at 633 nm, from ε∞ in a finite field, with that spectrum's dispersion.", "check_against_measurements": {"summary": "Against measurements on dense films and bulk glasses of oxides and oxynitrides, this method's mean error, and its root-mean-square error in a change, were: density 1% low and 5% (45 cases); Young's modulus 18% low and 21% (29 cases); index 1% high and 3% (34 cases); dielectric constant κ 3% low and 37% (76 cases); Tauc gap 13% low and 23% (31 cases, and 1 with no value). Over amorphous materials of all sorts, they were 1% high and 2% for 50 bond lengths, and 1% high and 13% for 53 coordination numbers. No formation energy or thermal conductivity was compared.", "properties": {"density": {"bar": "met", "least_change_taken_as_resolved": "12%"}, "Young's modulus": {"bar": "missed, with an error in a change of 21% (23% among films), against a bar of 11% and 64% for predicting no change", "least_change_taken_as_resolved": "26%"}, "refractive index": {"bar": "missed, with an error in a change of 4.1% among films, against a bar of 3.5% and 19% for predicting no change", "least_change_taken_as_resolved": "7%"}, "dielectric constant κ": {"bar": "missed, with an error in a change of 37% (45% among films), against a bar of 15% and 90% for predicting no change", "least_change_taken_as_resolved": "57%"}, "Tauc gap": {"bar": "missed, with an error in a change of 23%, against a bar of 9% and 39% for predicting no change", "least_change_taken_as_resolved": "26%"}, "mean bond length": {"bar": "missed, with an error in a change of 2.7% among films, against a bar of 2% and 22% for predicting no change", "least_change_taken_as_resolved": "4%"}, "mean coordination number": {"bar": "missed, with an error in a change of 13% (15% among films), against a bar of 10% and 69% for predicting no change", "least_change_taken_as_resolved": "17%"}}}, "caution": "Some of these results are doubtful; see the notes after them.", "density_g_per_cm3": {"mean": 2.292, "standard_error": 0.025, "cells": 6}, "youngs_modulus_gpa": {"mean": 77.737, "standard_error": 1.234, "cells": 6}, "refractive_index": {"mean": 1.585, "standard_error": 0.008, "cells": 4}, "static_dielectric_constant": {"mean": 4.458, "standard_error": 0.164, "cells": 4}, "tauc_gap_ev": {"mean": 5.894, "standard_error": 0.176, "cells": 4}, "mean_coordination": {"mean": 3.573, "standard_error": 0.011, "cells": 6}, "mean_bond_length_angstrom": {"mean": 1.569, "standard_error": 0.002, "cells": 6}, "formation_energy_ev_per_atom": {"mean": -2.267, "standard_error": 0.006, "cells": 6}, "reuss_lower_bound_on_youngs_modulus_gpa": 60.28, "neighbours": {"B": {"N": {"number": 1.168, "median_distance_angstrom": 1.459}, "O": {"number": 1.8, "median_distance_angstrom": 1.368}}, "N": {"B": {"number": 1.194, "median_distance_angstrom": 1.459}, "Si": {"number": 1.731, "median_distance_angstrom": 1.725}}, "O": {"B": {"number": 0.617, "median_distance_angstrom": 1.368}, "Si": {"number": 1.394, "median_distance_angstrom": 1.625}}, "Si": {"N": {"number": 1.175, "median_distance_angstrom": 1.725}, "O": {"number": 2.818, "median_distance_angstrom": 1.625}}}, "spectrum": {"note": "Near and below the gap it includes the defect states that so fast a quench leaves.", "photon_energy_ev": [4.9, 5.4, 5.9, 6.4, 6.9, 7.4, 7.9, 8.4, 8.9], "epsilon_2": [0.002, 0.007, 0.028, 0.097, 0.228, 0.391, 0.832, 0.929, 1.282]}, "notes_on_the_results": {"known_limit": "Over the 6 cells of amorphous Si₅₉B₄₁ oxynitride with 25% N, 5 of the 95 B atoms have only two neighbours. The learned potential's fast quench often leaves such atoms, so boron's coordination here, and the properties that depend on it, needn't be a real glass's.", "remarks": ["HSE06's highest filled and lowest empty levels at Γ, which may be a defect's, lie 4.13, 6.07, 4.93, 5.80 eV apart in the cells. It puts the six levels on each side of the gap 0.99 eV further apart, on average, than r²SCAN does.", "Tauc's line is fitted to the cells' mean r²SCAN spectrum of independent electrons, raised by that much, where α is 30,000 to 200,000 cm⁻¹. α first reaches 10,000 cm⁻¹ at 6.25 eV and 100,000 cm⁻¹ at 7.60 eV.", "The cells' own indices are 1.595, 1.560, 1.596, 1.588, and those cells' mean density is 2.266 g/cm³."]}, "run_times": ["melt and quench on the learned potential PET-MAD-S 1.6 (with VASP's single points, to correct its pressure), 6 runs (99 to 101 atoms): 5,988 to 7,618 s each on 4 vCPUs (AMD EPYC).", "r²SCAN+rVV10 relaxation in VASP, 6 runs (99 to 101 atoms): 226 to 662 s each on 16 vCPUs (AMD EPYC, Intel Xeon).", "r²SCAN response to a field in VASP, 4 runs (99 to 101 atoms): 900 to 1,490 s each on 16 vCPUs (AMD EPYC, Intel Xeon).", "r²SCAN+rVV10 force constants in VASP, 4 runs (99 to 101 atoms): 428 to 605 s each on 16 vCPUs (AMD EPYC).", "r²SCAN+rVV10 elastic constants in VASP, 6 runs (99 to 101 atoms): 722 to 1,434 s each on 16 vCPUs (AMD EPYC, Intel Xeon).", "HSE06 levels in VASP, 4 runs (99 to 101 atoms): 100 to 128 s each on 16 vCPUs (AMD EPYC).", "r²SCAN optical spectrum in VASP, 4 runs (99 to 101 atoms): 580 to 818 s each on 16 vCPUs (AMD EPYC).", "r²SCAN response to a field in VASP (again, by damped steps, as the Born charges had missed their sum rule), 2 runs (99 to 101 atoms): 1,907 to 2,014 s each on 16 vCPUs (AMD EPYC)."]}